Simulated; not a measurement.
{"formula": "Sr2MnZrS5", "space_group": "Cmc2_1", "property": "lattice thermal conductivity", "of": {"temperature_K": 600}, "method": {"name": "the phonons' Boltzmann equation with three-phonon, four-phonon and isotope scattering but none by spins, and wave-like tunnelling between branches, on forces from r²SCAN", "program": "The DFT code, phono3py 4.13 and FourPhonon 1.3, with our own scripts for the force constants", "known_error": "In our test of r²SCAN near 300 K on 7 crystals with such strongly damped phonons, it was typically a factor of 1.4 from the measured value, and mostly too low. None of those was a metal or a magnet, or held hydrogen."}, "notes": ["The crystal is taken as perfectly ordered, and any mixing of its elements on one kind of site, as in a solid solution, would usually lower the conductivity, and greatly if their masses differ widely.", "The conductivity is a mean over directions, for the perfect lattice as it is at 0 K, whether or not that survives to this temperature.", "The force constants were fitted to the forces in 40 randomly displaced supercells, with Born charges found by perturbation theory with PBEsol+U, on the crystal as relaxed in that, with a U of 3.9 eV on Mn.", "The strongest bonds set the cubic forces' share, which says little of a loosely held atom.", "The carriers' medians are weighted by the heat that each mode carries, and that of the free path needn't be the product of the other two. These medians follow whichever modes still carry the heat, so more scattering can raise them.", "The carriers' speed along a direction is only its part that way, and the figures that name no direction are of the mean.", "Branches are counted from the lowest at each wavevector.", "The phonons' mesh has 390 wavevectors, and a listed mode's share of the heat is that of all its equivalent wavevectors together. The modes nearest Γ also stand for the longer waves that the mesh misses, so their shares, and those of the lowest frequencies, depend on the mesh. The four-phonon rates are sampled at random, so the lifetime and share of a mode that is scattered mostly that way can be far off.", "Tunnelling between branches is in the conductivity, and is left out of the shares of the heat and of the medians.", "An element's sites are numbered in the order in which the structure lists them.", "The heat capacity and the diffusivity too are the vibrations' alone.", "Wavevectors q are in the reciprocal axes of the conventional cell.", "The remaining notes are on the crystal's structure and ground state.", "r²SCAN can choose the wrong magnetic order, or give one to a crystal that really has none."], "caution": "Some of these results are doubtful; see the notes after them.", "structure": {"cell": {"a": 3.927, "b": 17.093, "c": 12.513}, "sites": [["Sr", "4a", 0, 0.102, 0], ["Sr", "4a", 0, 0.127, 0.3634], ["Mn", "4a", 0, 0.4418, 0.2301], ["Zr", "4a", 0, 0.2127, 0.6528], ["S", "4a", 0, 0.062, 0.6238], ["S", "4a", 0, 0.2803, 0.014], ["S", "4a", 0, 0.3033, 0.2914], ["S", "4a", 0, 0.3581, 0.6743], ["S", "4a", 0, 0.501, 0.3972]], "relaxed_in": "r²SCAN", "starting_structure": "a calculated one from the Alexandria database"}, "values": {"conductivity_W_per_m_K": 0.82, "conductivity_by_axis_W_per_m_K": {"a": 1.2, "b": 0.65, "c": 0.55}, "isotopically_pure_conductivity_W_per_m_K": 0.82, "conductivity_in_100_nm_grains_W_per_m_K": 0.74, "conductivity_by_axis_within_one_100_nm_grain_W_per_m_K": {"a": 1.2, "b": 0.58, "c": 0.49}, "frequency_below_which_heat_is_carried_in_100_nm_grains_cm-1": {"50%": 55, "90%": 157}, "percent_of_heat_by_the_lowest_three_branches_in_100_nm_grains": 48, "lattice_thermal_diffusivity_mm2_per_s": 0.47, "isochoric_heat_capacity_MJ_per_m3_K": 1.74, "heat_carriers": {"median_free_path_nm": 4.5, "median_speed_km_per_s": 2.0, "median_lifetime_ps": 2.5, "percent_of_heat_capacity_that_carries_half_the_heat": 1.0}, "heat_carriers_along_the_best_direction": {"median_speed_km_per_s": 1.5, "median_lifetime_ps": 1.5, "percent_of_heat_capacity_that_carries_half_the_heat": 2.3}, "heat_carriers_along_the_worst_direction": {"median_speed_km_per_s": 1.6, "median_lifetime_ps": 5.4, "percent_of_heat_capacity_that_carries_half_the_heat": 0.12}, "frequency_below_which_heat_is_carried_cm-1": {"50%": 42, "90%": 151}, "percent_of_heat_by_frequency_cm-1": {"0 to 20": 15, "20 to 40": 33, "40 to 60": 10, "60 to 80": 12, "80 to 100": 8, "100 to 120": 6, "120 to 140": 3, "140 to 160": 3, "160 to 180": 3, "180 to 200": 1, "over 200": 5}, "percent_of_heat_by_branch": {"1": 17, "2": 21, "3": 17, "4": 4, "5": 3, "6": 2, "7 to 54": 35}, "modes_that_carry_the_most_heat": [{"branch": 3, "at": "q = (1/13, 0, 0)", "equivalent_wavevectors": 2, "frequency_cm-1": 35, "speed_km_per_s": 5.2, "lifetime_ps": 8.1, "percent_of_heat": 4.2}, {"branch": 2, "at": "q = (1/13, 0, 0)", "equivalent_wavevectors": 2, "frequency_cm-1": 19, "speed_km_per_s": 2.8, "lifetime_ps": 21, "percent_of_heat": 3.3}, {"branch": 2, "at": "q = (0, 1/3, 0)", "equivalent_wavevectors": 2, "frequency_cm-1": 18, "speed_km_per_s": 2.7, "lifetime_ps": 23, "percent_of_heat": 3.2}, {"branch": 1, "at": "q = (0, 0, 1/5)", "equivalent_wavevectors": 2, "frequency_cm-1": 14, "speed_km_per_s": 2.6, "lifetime_ps": 28, "percent_of_heat": 2.8}, {"branch": 3, "at": "q = (0, 0, 1/5)", "equivalent_wavevectors": 2, "frequency_cm-1": 21, "speed_km_per_s": 3.7, "lifetime_ps": 13, "percent_of_heat": 2.6}, {"branch": 3, "at": "q = (0, 1/3, 0)", "equivalent_wavevectors": 2, "frequency_cm-1": 28, "speed_km_per_s": 4.1, "lifetime_ps": 7.3, "percent_of_heat": 2.4}, {"branch": 2, "at": "q = (0, 1/3, 1/5)", "equivalent_wavevectors": 4, "frequency_cm-1": 23, "speed_km_per_s": 2.6, "lifetime_ps": 10, "percent_of_heat": 2.1}, {"branch": 2, "at": "q = (0, 0, 1/5)", "equivalent_wavevectors": 2, "frequency_cm-1": 15, "speed_km_per_s": 2.6, "lifetime_ps": 21, "percent_of_heat": 2.1}], "heat_capacity_weighted_anharmonic_linewidth_percent_of_frequency": 7.5, "cubic_forces_at_classical_thermal_displacements_percent_of_harmonic": 27, "four_phonon_percent_of_heat_carrying_phonons_scattering": 20, "tunnelling_percent_of_conductivity": 35}, "ground_state": {"method": "r²SCAN", "program": "dft", "energy_above_hull_meV_per_atom": 19, "magnetic_order": "antiferromagnetic"}, "notes_on_the_results": {"notes": ["The forces are those of the antiferromagnetic state that was calculated, at 0 K. Its spins then have less symmetry than the crystal, so the fit averages the force constants over their domains, and misses the harmonic forces by 0.4%. Heat that the spins carry is left out, and so is their scattering of phonons. That scattering would lower the lattice's part, above all where the spins are disordered. In our test at 300 K, MnF₂, MnO and MnTe, and NiO and Fe₂O₃ with a U, came out at 0.7 to 1.4 times their measured conductivities, but Cr₂O₃ at 3.4 times.", "The conductivity would be 20% higher without four-phonon scattering, and 1% lower in the relaxation-time approximation.", "Our own correction for the longest sound waves, which phono3py's mesh samples poorly, gives 10% of the conductivity.", "The grains' walls are taken to scatter every phonon. The conductivity in grains includes 0.29 W/(m K) of tunnelling, which was calculated again with the walls' scattering added to the modes' widths. The values by axis within one grain include tunnelling.", "Tunnelling isn't calculated again for the mean values without four-phonon scattering and with one isotope of each element, but is held at 0.29 W/(m K).", "By the fitted force constants, the lowest optical mode at Γ is 46 cm⁻¹, with 36% of its kinetic energy on Sr (29% on Sr1), 32% on S and 23% on Zr; and the lowest mode of the waves that double the cell, at q = (0, 0, 1/2), is 33 cm⁻¹, moving the atoms mostly along b, with 42% of its kinetic energy on Sr (26% on Sr1 and 16% on Sr2), 29% on S and 19% on Zr. Under 40 cm⁻¹ the fit can be off by tens of cm⁻¹, and can hide a weak instability. A mode can be low because its atoms are heavy, so these shares needn't show which atom is held most loosely.", "At 600 K its phonons are strongly damped. Heat then also shifts their frequencies, which is left out, and can change the value by a third or more.", "A separate calculation of its harmonic spectrum, by frozen waves, found no imaginary mode at its own wavevectors.", "The remaining notes are on the crystal's structure and ground state.", "Without a U, the gap in r²SCAN of a compound with moments on an open d shell can be several times too narrow."]}, "run_times": {"this_property": ["Drawing of randomly displaced supercells: 2 s on 4 vCPUs (AMD EPYC).", "r²SCAN single point, 44 runs (spin-polarised): from 34 s (144 atoms, 2 k-points) to 4.8 min (180 atoms, 2×2×2 k-mesh) on 16 vCPUs, summing to 56 min.", "PBEsol+U single point (36 atoms, 12 k-points, spin-polarised): 43 s on 4 vCPUs (AMD EPYC).", "PBEsol+U single point, 2 runs (36 atoms, spin-polarised): 39 s (60 k-points) and 47 s (64 k-points) on 16 vCPUs (AMD EPYC).", "PBEsol+U relaxation (36 atoms, 24 k-points, spin-polarised, 7 steps): 53 s on 16 vCPUs (AMD EPYC).", "PBEsol+U single point with band energies, 3 runs (36 atoms, 60 k-points, spin-polarised): from 81 s (bands at 20 k-points) to 2.9 min (bands at 86 k-points) on 16 vCPUs (AMD EPYC), summing to 5.8 min.", "PBEsol+U DFPT permittivity and Born charges with their ground state (36 atoms, 36 k-points, further k-points of its own for the field's response, spin-polarised): 6.5 min on 16 vCPUs (AMD EPYC).", "phono3py and FourPhonon, phonon Boltzmann transport with three-phonon scattering and randomly sampled four-phonon processes, after a fit of force constants to given forces (18 atoms, 390 three-phonon q-points): 4.0 min on 16 vCPUs (Intel Xeon).", "Together these used 20 vCPU-hours."]}}